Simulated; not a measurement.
{"formula": "CoRu3", "space_group": "P-6m2", "property": "surface energy and work function", "of": {"face": "(1 0 -1 1)", "terminations": ["Ru, with Ru at 0.18 Å and Co at 1.12 Å beneath it as cut", "Ru, with Co at 0.19 Å beneath it as cut"]}, "method": {"name": "r²SCAN on a slab", "program": "dft", "known_error": "In our r²SCAN tests on four faces of Fe and Ni, work functions were 0.25 to 1.0 eV too low, and Fe's mean surface energy matched measurement; other magnets' are untested."}, "notes": ["Those differ slightly, which adds to the error of any difference between the runs, and can by itself fail a check.", "The slab was started in the crystal's magnetic order, and no other was tried at the face.", "The surface stress is rough: in our test on one face of a metal, it went from 0.8 to 1.9 N/m with the mesh and the thickness.", "The moments are sizes, for each element's outermost atoms, however deep those lie. Each is within a sphere whose radius is about 0.4 of its atom's shortest bond, so a change in that bond at the face changes the value by that alone.", "The cut breaks 34.5 Ru–Ru (2.62 to 2.68 Å), 12.9 Co–Ru (2.57 Å) and 8.6 Co–Co (2.68 Å) bonds per nm², for the two new faces together.", "The slab's two sides differ, so its energy and stress are their means, and any pair of numbers is in the order of the terminations.", "The slab is bare and stoichiometric. A learned potential (PET-OMat) chose its cut and starting positions, from which r²SCAN relaxed it, with its middle held. A reconstruction may have been missed, and no other thickness was tried.", "The remaining notes are on the crystal's structure and ground state.", "r²SCAN puts the magnetic metals Cr, Fe and Co too low in energy beside many of their compounds, so one that has been made can seem unstable, most of all where that element is among its competing phases.", "r²SCAN can give a metal moments that are too large, or that the real one lacks, and can choose the wrong order."], "values": {"mean_surface_energy_J_per_m2": 2.88, "work_function_eV": [4.8, 4.72], "mean_tensile_surface_stress_averaged_over_directions_N_per_m": 1.9, "outer_atoms_move_out_from_slab_middle_A": [{"Ru": -0.03}, {"Ru": -0.09}], "moment_within_spheres_of_topmost_atoms_μB": [{"Co": 1.98}, {"Co": 2.03}], "their_moment_within_spheres_in_the_crystal_μB": [{"Co": 1.82}, {"Co": 1.82}]}, "structure": {"cell": {"a": 2.677, "c": 8.337}, "sites": [["Co", "1a", 0, 0, 0], ["Ru", "1b", 0, 0, 0.5], ["Ru", "2h", "1/3", "2/3", 0.2462]], "relaxed_in": "r²SCAN", "starting_structure": "an ordered model of a disordered alloy, made by putting other elements into a structure from the Materials Project or the Crystallography Open Database and relaxing it with the learned potential PET-OMat", "slab": {"atoms": 20, "thickness_A": 11.2, "surface_cell": {"a": 2.68, "b": 8.76, "gamma": 81.2}}}, "ground_state": {"method": "r²SCAN", "program": "dft", "energy_above_hull_meV_per_atom": 108, "magnetic_order": "ferromagnetic"}, "notes_on_the_results": {"notes": ["Another cut of this face gives 2.9 J/m², as the mean of its two sides."]}, "run_times": {"this_property": ["The learned potential PET-OMat, first guess at the structure, which DFT may not use (4 atoms): 9 s on 4 vCPUs (AMD EPYC).", "The learned potential PET-OMat, screening and relaxations of candidate slabs, 3 runs (at most 96 atoms): from 35 s (1 face) to 1.9 min (14 faces) on 16 vCPUs (AMD EPYC), summing to 3.1 min.", "r²SCAN relaxation in a fixed cell, 4 runs (spin-polarised, cell with vacuum): from 16 s (8 atoms, 196 k-points, 5 steps) to 2.8 min (20 atoms, 70 k-points, 6 steps) on 16 vCPUs (AMD EPYC), summing to 6.6 min.", "r²SCAN single point, 3 runs (spin-polarised): from 30 s (4 atoms, 3,528 k-points) to 1.8 min (4 atoms, 4,116 k-points) on 4 vCPUs (AMD EPYC), summing to 3.1 min.", "r²SCAN single point, 3 runs (20 atoms, 147 k-points, spin-polarised, cell with vacuum): 62 s to 3.5 min each on 16 vCPUs (AMD EPYC), summing to 7.8 min.", "r²SCAN single point (4 atoms, 4,410 k-points, spin-polarised): 13 min on 4 vCPUs (AMD EPYC).", "Together these used 5.8 vCPU-hours.", "These runs were for 4 cuts of its faces together."]}}